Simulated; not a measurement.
{"defect": "interstitial H", "place": "1.2 Å into the GaN from interface 1, the Ga face, (0001), of GaN under SiO₂", "stack": "SiO₂ on the polar faces of GaN", "series": ["interstitial H in a stack of SiO₂ on the polar faces of GaN, by its depth at interface 1, the Ga face, (0001), of GaN under SiO₂"], "model": "The clean cell has 266 atoms and is 11.5 × 11.5 Å in the plane. It repeats 12 Å of GaN and 13 Å of amorphous SiO₂, with no vacuum. In the plane the GaN has r²SCAN's lattice constant (a = 3.184 Å). The film is one small, fully bonded network of about 2.3 g/cm³, which stands in for the glass. Interface 1 has 12 Ga–O bonds to the film. Interface 2 has seven N–Si and four N–Ga bonds to the film, with four Ga atoms in the film beside it. Both faces' bonding was chosen by counting electrons, to fill every bond and to offset the crystal's polarisation. The cell has one threefold Ga atom and three threefold O atoms. The cell is one of 48 networks that were annealed by switching bonds under a model of springs, with six H atoms on chosen sorts of site. The learned potential PET-MAD relaxed the lowest, and r²SCAN chose among eight for a low energy, a clean gap, a small field in the channel and a usual density. The cell was aged until 47 anneals and pushes with PET-MAD proposed nothing that r²SCAN put 0.01 eV lower. r²SCAN then relaxed its atoms and its period. A real interface has many local structures, and this is only one.", "method": "Plane-wave PAW DFT in our DFT code, with waves that fade out about a cutoff of 510 eV and end at 561, the one k-point (¼, ¼, ¼) and 0.01 eV of Gaussian smearing. The meta-GGA r²SCAN and the screened hybrid HSE06 each relaxed all the atoms, at a fixed lattice. The learned potential PET-MAD, which knows no charge, relaxed 70 starts near this site and proposed 32 forms. Rough neutral single points, and then the relaxed states' orbitals, suggested which charges could be stable with the Fermi level between about -1.0 and 4.8 eV on HSE06's scale below. No charge past ±4 was tried, nor past ±2 in a cell that differs from the clean one only by an O atom or an added H. r²SCAN relaxed the likeliest forms, and some that were built by rule, with the charge +1, 0 or −1. In each charge that it held, it also relaxed any new form among the lowest two that another learned potential found from those forms and 32 or more distortions. That search had two rounds, whose starts and forms are counted together, repeats included. The second had more and other distortions, and handed up to twice as many forms to r²SCAN. HSE06 relaxed the lowest of them and further starts, with the charge +1, 0 or −1. Each charge's lowest state was then solved again, in every functional, with a free spin and a search for lower electronic states. A charge counts only if it stays at the defect. Its periodic images are removed by this study's own solution of Komsa and Pasquarello's model, with a Gaussian charge and a fitted dipole between layers of calculated permittivity, lined up at the far atoms. As a check, HSE06 relaxed each state again in a cell of twice the area, without that search. A layer's band edges are calculated apart, in the same functional on a k-mesh, and lined up by the potential at its inner atoms. They are the bulk material's, and lack a thin layer's confinement, though a monolayer's are those of the lone sheet. A crystal's have r²SCAN's shift from spin–orbit coupling, which nothing else has, and a glass's lie in the tails of its bands. No energy has vibrations or temperature.", "known_errors": "Against 10 measured levels of dangling bonds at Si and SiC under SiO₂, HSE06 was 0.58 eV off on average (28% of the gap). That failed our check, as it did no better between like cases than predicting no change. On Si its +1/0 levels were on average 0.31 eV too low (28%), and its 0/−1 levels 0.13 eV too high (12%). On SiC those of a C adatom over a second-layer C, which may not be the measured centre, were 2.01 eV too high (62%). On the hollow site, which was tried afterwards, its +1/0 level was 0.43 eV too low (13%), and its 0/−1 level 0.92 eV too high (28%). Against 46 measured levels of main-group defects in bulk crystals, placed in the middle of such stacks' channels, HSE06 gave a value for 43, and was 0.13 eV off on average (7% of the gap). That missed our marks, but beat predicting no change between like cases. Against 24 measured levels of transition metals placed likewise, HSE06 was 0.18 eV off on average (13% of the gap). That passed our check. Against 9 measured levels in insulators, which are less surely assigned, HSE06 gave a value for 7, and was 0.54 eV off on average (8% of the insulator's calculated gap), mostly too low. That missed our marks, but beat predicting no change between like cases. Against 36 measured valence offsets at insulators, HSE06 was 0.73 eV off on average (36% of their size), mostly too low. That missed our marks, but beat predicting no change between like cases. HSE06's isotropic hyperfine couplings were a median of 22% from 9 measured ones. That missed our marks, but beat predicting no change between like cases. This stack's HSE06 barrier for holes from GaN into amorphous SiO₂, at its (0001) face, is 1.16 eV (53%) under the median of 4 laboratories' measurements, which span 1.4 eV. This stack's HSE06 barrier for holes from GaN into amorphous SiO₂, at its (000-1) face, is 1.60 eV (60%) under the median of 2 laboratories' measurements, which span 1.1 eV. This stack's HSE06 barrier for electrons from GaN into amorphous SiO₂, at its (0001) face, is 0.31 eV (11%) over one laboratory's measurement. This stack's HSE06 barrier for electrons from GaN into amorphous SiO₂, at its (000-1) face, is 1.10 eV (52%) over one laboratory's measurement. A 4×4 k-mesh moved r²SCAN's formation energies of seven defects by up to 0.03 eV (about 1%) in a stack on Si that is 12 Å wide, and a Si vacancy's by 0.18 eV (about 5%) in one of 11 Å. The search for forms had one round unless the method says two, and it can miss a lower one, above all in a glass. After one round, a harder search put some charge over 0.1 eV lower in r²SCAN in 18 of 70 random defects, by 0.55 eV on average (19% of those formation energies) and up to 1.3. After two, a third round did so in 8 of 50 others, by 0.47 eV on average (23% of those formation energies) and up to 1.0. A state with fewer than two unpaired electrons had our DFT code's light search for lower electronic states, and its standard one lowered none of 180 such states. In 139 defects, VASP's r²SCAN levels on the same structures differed by 0.02 eV on average (0.8% of the first layer's HSE06 gap).", "notes": ["In charge −1 it lies 0.9 Å into the amorphous SiO₂ from interface 1, the Ga face, (0001), of GaN under SiO₂."], "conventions": "Edges, levels and orbitals count from each functional's own valence edge of GaN, where that layer comes nearest to the defect. A formation energy has the Fermi level there, and exchanges atoms with H₂ molecules. Atoms keep their numbers in the clean stack. The near atoms' places count from the defect's centre, with z across the layers. Each is at its periodic image nearest that, so a bond may cross the cell's edge. An IAO charge is an atom's charge in our DFT code's intrinsic atomic orbitals. A distortion includes any shift of whole layers against each other, which so small a cell can exaggerate.", "band_edges_eV": {"HSE06": {"GaN": {"valence": 0.0, "conduction": 3.21}, "amorphous SiO₂": {"valence": -1.03, "conduction": 6.44}}, "HISS": {"GaN": {"valence": 0.0, "conduction": 4.06}, "amorphous SiO₂": {"valence": -1.33, "conduction": 7.21}}, "TASK": {"GaN": {"valence": 0.0, "conduction": 3.11}, "amorphous SiO₂": {"valence": -0.91, "conduction": 7.58}}, "r²SCAN": {"GaN": {"valence": 0.0, "conduction": 2.36}, "amorphous SiO₂": {"valence": -0.76, "conduction": 5.6}}, "G₀W₀ from HSE06, in the bulk crystal, on HSE06's scale, with no like correction to the defect's levels": {"known_error": "G₀W₀'s edges aren't shown to be better than the hybrids'. It has no vertex terms or vibrations, its gap of Si is 1.41 eV, or 26% over the 1.12 measured at room temperature, and a start from r²SCAN made seven crystals' gaps 6 to 15% narrower.", "GaN": {"valence": -0.8, "conduction": 3.11}}}, "lowest held charges as the Fermi level rises through the gap of GaN": {"HSE06": ["+1", "−1"], "HISS": ["+1", "−1"], "TASK": ["+1", "−1"], "r²SCAN": ["+1", "−1"]}, "charge_transition_levels": [{"charges": "+1/−1", "eV": {"HSE06": 1.85, "HISS": 2.26, "TASK": 1.14, "r²SCAN": 1.2}, "against GaN": {"in the gap": ["HSE06", "HISS", "TASK", "r²SCAN"]}, "in_HSE06": {"both_charges_can_be_the_lowest": true, "mass_weighted_distortion_angstrom_root_u": 12.7, "note": "The two charges differ in their bonds, so the distortion and any relaxation energy include that rebonding, which may have a barrier.", "from the edges of GaN, eV": {"over_valence": 1.85, "under_conduction": 1.36}, "from the edges of amorphous SiO₂, eV": {"over_valence": 2.89, "under_conduction": 4.59}, "eV in a cell of twice the area": 1.83}}], "charge_states": [{"charge": "+1", "formation_energy_eV": {"HSE06": -1.2, "HISS": -1.68, "r²SCAN": -0.59}, "in_HSE06": {"net_spin_moment_mu_B": 0, "atoms": [{"atom": "H267", "bonds_angstrom": {"N133": 1.007}, "iao_charge": 0.26}, {"atom": "N133", "bonds_angstrom": {"H267": 1.007, "Ga149": 1.934, "Ga118": 1.968, "Ga146": 1.971}, "bond_angles_degrees": [100.5, 106.5, 110.7, 111.2, 113.2, 113.9], "iao_charge": -0.81, "iao_charge_in_the_clean_stack": -0.86}, {"atom": "Ga147", "bonds_angstrom": {"O241": 1.815, "N131": 1.923, "N134": 1.943, "O261": 2.043}, "bond_angles_degrees": [79.1, 85.6, 112.1, 115.4, 116.1, 131.1], "iao_charge": 0.98, "iao_charge_in_the_clean_stack": 0.96}, {"atom": "Ga136", "bonds_angstrom": {"N129": 1.873, "N122": 1.894, "N121": 1.898}, "bond_angles_degrees": [115.5, 117.8, 118.0], "iao_charge": 0.97, "iao_charge_in_the_clean_stack": 0.96}, {"atom": "O153", "bonds_angstrom": {"Si185": 1.622, "Ga150": 1.835}, "bond_angles_degrees": [117.7], "iao_charge": -0.86, "iao_charge_in_the_clean_stack": -0.81}], "new_bonds_angstrom": {"N133–H267": 1.01, "Ga147–O261": 2.04}, "broken_bonds_angstrom": {"N133–Ga147": 3.06, "Ga136–O153": 2.99}, "largest_move_of_a_host_atom_angstrom": {"within 5 Å": 0.82, "beyond": 0.49}, "included_correction_for_periodic_images_eV": 0.1, "near_atoms_angstrom": {"H267": [0.0, 0.0, 0.0], "N133": [0.62, -0.75, -0.27], "Ga147": [-1.31, 1.27, 0.97], "Ga118": [0.5, -0.61, -2.23], "Ga149": [2.38, -0.27, 0.36], "Ga146": [-0.02, -2.47, 0.44], "N134": [-0.37, 2.55, -0.16], "N131": [-2.63, 0.27, -0.01], "O241": [-0.58, 0.99, 2.61], "N102": [-0.84, 0.69, -2.76], "N135": [2.71, 1.61, -0.09], "Ga119": [-0.39, 2.47, -2.12], "Ga116": [-2.58, 0.19, -2.09], "Ga150": [1.44, 3.0, 0.44], "O247": [0.13, -2.52, 2.23], "N128": [-1.84, -2.86, -0.06], "Ga143": [-3.14, -1.56, 0.68], "O261": [-1.99, 2.91, 1.98], "O153": [2.09, 3.52, 2.07], "N129": [1.78, 4.77, -0.34], "Si185": [1.12, 4.43, 3.01], "N122": [4.37, -4.35, -0.18], "N121": [4.91, 4.03, -0.04], "Ga136": [3.51, 5.3, 0.14]}}, "change of HSE06's formation energy in a cell of twice the area, eV": 0.01, "higher_forms_without_the_electronic_search": {"HSE06": [{"eV_higher": 0.15, "net_spin_moment_mu_B": 0, "new_bonds_angstrom": {"N134–H267": 1.01}, "broken_bonds_angstrom": {"N134–Ga147": 2.97}}], "r²SCAN": [{"eV_higher": 0.09, "net_spin_moment_mu_B": 0, "new_bonds_angstrom": {"N134–H267": 1.01}, "broken_bonds_angstrom": {"N134–Ga147": 2.98}}, {"eV_higher": 0.18, "net_spin_moment_mu_B": 0, "new_bonds_angstrom": {"N133–H267": 1.01}, "broken_bonds_angstrom": {"N133–Ga146": 2.91}}, {"eV_higher": 0.28, "net_spin_moment_mu_B": 0, "new_bonds_angstrom": {"N133–H267": 1.02}, "broken_bonds_angstrom": {"Ga118–N133": 2.93}}]}}, {"charge": "−1", "formation_energy_eV": {"HSE06": 2.5, "HISS": 2.85, "r²SCAN": 1.82}, "in_HSE06": {"net_spin_moment_mu_B": 0, "atoms": [{"atom": "H267", "bonds_angstrom": {"Ga149": 1.536}, "iao_charge": -0.08}, {"atom": "Ga149", "bonds_angstrom": {"H267": 1.536, "N123": 1.969, "N133": 2.0, "N135": 2.009}, "bond_angles_degrees": [104.7, 105.6, 106.5, 108.9, 112.6, 118.0], "iao_charge": 0.65, "iao_charge_in_the_clean_stack": 0.98}, {"atom": "O152", "bonds_angstrom": {"Si201": 1.594, "Ga148": 1.802}, "bond_angles_degrees": [125.3], "iao_charge": -0.87, "iao_charge_in_the_clean_stack": -0.81}], "new_bonds_angstrom": {"Ga149–H267": 1.54}, "broken_bonds_angstrom": {"Ga149–O152": 3.2}, "largest_move_of_a_host_atom_angstrom": {"within 5 Å": 1.09, "beyond": 0.35}, "localised_orbitals": [{"eV": 0.23, "spin": "both", "filling": 1.0, "share_on_the_near_atoms": 0.67, "largest_shares": {"H267": 0.28, "N135": 0.09, "N133": 0.06, "Ga149": 0.06}}], "included_correction_for_periodic_images_eV": 0.14, "near_atoms_angstrom": {"N133": [0.4, -0.52, -0.17], "Ga147": [-0.83, 0.79, 0.55], "Ga118": [0.42, -0.52, -2.1], "Ga149": [2.22, -0.02, 0.52], "Ga146": [-0.02, -2.33, 0.46], "N134": [-0.36, 2.56, -0.21], "N131": [-2.64, 0.23, -0.1], "O241": [-0.81, 1.12, 2.34], "N102": [-0.91, 0.74, -2.79], "H267": [2.25, 0.13, 2.04], "N135": [2.72, 1.78, -0.21], "Ga119": [-0.42, 2.53, -2.16], "O247": [0.35, -2.54, 2.2], "Ga116": [-2.64, 0.21, -2.11], "N128": [-1.85, -2.85, -0.04], "Ga150": [1.45, 3.12, 0.31], "Ga143": [-3.2, -1.56, 0.64], "N123": [3.49, -1.27, -0.32], "Ga148": [3.03, -3.03, 0.34], "Si201": [1.73, -2.54, 3.02], "O152": [3.03, -2.68, 2.1]}}, "change of HSE06's formation energy in a cell of twice the area, eV": -0.03, "higher_forms_without_the_electronic_search": {"r²SCAN": [{"eV_higher": 1.39, "net_spin_moment_mu_B": 0, "new_bonds_angstrom": {"N123–H267": 1.03}, "broken_bonds_angstrom": {"N123–Ga149": 4.06, "N133–Ga149": 3.42, "N135–Ga149": 3.13, "Ga149–O152": 3.63}}, {"eV_higher": 1.76, "net_spin_moment_mu_B": 0, "new_bonds_angstrom": {"Ga120–H267": 1.53, "Ga144–O154": 2.24, "Ga150–H267": 1.88}, "broken_bonds_angstrom": {"Ga120–N135": 3.64, "Ga137–O151": 2.57, "Ga150–O153": 2.94}}, {"eV_higher": 1.91, "net_spin_moment_mu_B": 0, "new_bonds_angstrom": {"Ga120–H267": 1.53, "Ga144–O154": 2.21, "Ga150–O243": 2.27}, "broken_bonds_angstrom": {"Ga120–N135": 3.63, "Ga137–O151": 2.52, "Ga149–O152": 3.1, "Ga150–O153": 2.84}}, {"eV_higher": 2.16, "net_spin_moment_mu_B": 0, "new_bonds_angstrom": {"Ga113–H267": 1.83, "Ga116–H267": 1.81, "Ga118–H267": 1.89}, "broken_bonds_angstrom": {"Ga136–O153": 2.84, "Ga149–O152": 3.17}}, {"eV_higher": 2.28, "net_spin_moment_mu_B": 0, "new_bonds_angstrom": {"Ga116–H267": 1.83, "Ga117–H267": 1.93, "Ga119–H267": 1.91}}, {"eV_higher": 2.36, "net_spin_moment_mu_B": 0, "new_bonds_angstrom": {"Ga118–H267": 1.84, "Ga120–H267": 1.73}}, {"eV_higher": 2.59, "net_spin_moment_mu_B": 0, "new_bonds_angstrom": {"Ga115–H267": 1.88, "Ga118–H267": 1.75}, "broken_bonds_angstrom": {"Ga136–O153": 2.92, "Ga149–O152": 3.15}}]}}], "charges_tried_and_not_held": {"HSE06": {"0": "the charge or a change of bonds went elsewhere in the stack"}, "r²SCAN": {"0": "the charge or a change of bonds went elsewhere in the stack"}}, "agreement_of_the_functionals": {"formation_energies_of_one_sign": "2 of 2"}, "run_times": ["r²SCAN relaxation in our DFT code, 22 runs (266 to 267 atoms): 59 to 795 s each on 16 vCPUs (AMD EPYC, AMD EPYC 9755, Intel Xeon, Intel Xeon 6975P-C).", "search of the defect's forms with the learned potential PET-MAD, 2 runs (267 atoms): 410 to 663 s each on 16 vCPUs (AMD EPYC).", "r²SCAN single point with a search for lower states in our DFT code, 3 runs (266 to 267 atoms): 179 to 216 s each on 16 vCPUs (AMD EPYC, Intel Xeon).", "r²SCAN rough single points on the proposed forms in our DFT code, 8 runs (267 atoms): 93 to 233 s each on 16 vCPUs (AMD EPYC, Intel Xeon).", "relaxations with a learned potential, and not DFT, 4 runs (267 atoms): 7 to 13 s each on one shared H100.", "HSE06 relaxation in our DFT code, 4 runs (266 to 267 atoms): 336 to 636 s each on 16 vCPUs (AMD EPYC, AMD EPYC 9755, Intel Xeon).", "HSE06 single point with a search for lower states in our DFT code (266 atoms): 41 s on one H200.", "HSE06 relaxation in our DFT code, 2 runs (267 atoms): 803 to 2,840 s each on 32 vCPUs (AMD EPYC, AMD EPYC 9755).", "HSE06 single point with a search for lower states in our DFT code, 2 runs (267 atoms): 945 to 1,098 s each on 32 vCPUs (AMD EPYC).", "HISS single point with a search for lower states in our DFT code, 2 runs (267 atoms): 814 to 1,136 s each on 32 vCPUs (AMD EPYC).", "HISS single point with a search for lower states in our DFT code (266 atoms): 93 s on one H200.", "TASK single point with a search for lower states in our DFT code, 3 runs (266 to 267 atoms): 142 to 229 s each on 16 vCPUs (AMD EPYC, Intel Xeon).", "HSE06 relaxation in our DFT code (532 atoms): 36 s on one H200.", "HSE06 relaxation in our DFT code, 2 runs (533 atoms): 40 to 43 s each on one H100."]}